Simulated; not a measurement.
{"formula": "CaSc4Pt5", "space_group": "P4/mmm", "property": "Bader charges", "method": {"name": "r²SCAN, with Bader's analysis of the density", "program": "our DFT code", "known_error": "In our tests on over 100 crystals, our DFT code's and VASP's mean charges of an element differed by 0.01 e in the median, and by about 0.3 e at most, in perchlorates, where our DFT code's match a calculation with all the electrons."}, "notes": ["A Bader charge is not an oxidation state: in a salt it's usually smaller, and in an alloy it also counts how the atoms share the space.", "Our own script averages the atoms' charges, and gives any maximum of the density on a bond between two like atoms of a non-metal or metalloid to those atoms.", "Electrons between the atoms, as in an electride, count as an atom's unless the density has a maximum there.", "The values leave out spin–orbit coupling."], "structure": {"cell": {"a": 3.31, "c": 16.792}, "sites": [["Ca", "1a", 0, 0, 0], ["Sc", "2g", 0, 0, 0.2089], ["Sc", "2g", 0, 0, 0.4036], ["Pt", "1d", 0.5, 0.5, 0.5], ["Pt", "2h", 0.5, 0.5, 0.1237], ["Pt", "2h", 0.5, 0.5, 0.3114]], "relaxed_in": "r²SCAN", "starting_structure": "a calculated one from the Open Quantum Materials Database"}, "values": {"mean_charges_e": {"Ca": 1.37, "Sc": 1.68, "Pt": -1.62}, "mean_basin_volumes_Å3": {"Ca": 13.2, "Sc": 10.0, "Pt": 26.2}}, "ground_state": {"method": "r²SCAN", "program": "our DFT code", "energy_above_hull_meV_per_atom": 1, "magnetic_order": "none"}, "run_times": {"this_property": ["Our DFT code, r²SCAN single point with Bader charges (10 atoms, 484 k-points): 24 s on 4 vCPUs (AMD EPYC)."]}}